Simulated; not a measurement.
{"formula": "TiBi4", "space_group": "P4/mcc", "property": "Bader charges", "method": {"name": "r²SCAN+rVV10, with Bader's analysis of the density", "program": "our DFT code", "known_error": "In our tests on over 100 crystals, our DFT code's and VASP's mean charges of an element differed by 0.01 e in the median, and by about 0.3 e at most, in perchlorates, where our DFT code's match a calculation with all the electrons."}, "notes": ["A Bader charge is not an oxidation state: in a salt it's usually smaller, and in an alloy it also counts how the atoms share the space.", "Our own script averages the atoms' charges, and gives any maximum of the density on a bond between two like atoms of a non-metal or metalloid to those atoms.", "Electrons between the atoms, as in an electride, count as an atom's unless the density has a maximum there.", "The values leave out spin–orbit coupling."], "values": {"mean_charges_e": {"Ti": 0.97, "Bi": -0.24}, "mean_basin_volumes_Å3": {"Ti": 12.4, "Bi": 33.4}}, "structure": {"cell": {"a": 7.169, "c": 5.682}, "sites": [["Ti", "2a", 0, 0, 0.25], ["Bi", "8m", 0.1533, 0.3296, 0]], "relaxed_in": "r²SCAN+rVV10", "starting_structure": "a calculated one, made by putting other elements into a structure from the Materials Project or the Crystallography Open Database and relaxing it with the learned potential PET-OMat"}, "ground_state": {"method": "r²SCAN+rVV10", "program": "our DFT code", "energy_above_hull_meV_per_atom": 70, "magnetic_order": "none"}, "run_times": {"this_property": ["Our DFT code, r²SCAN+rVV10 single point with Bader charges (10 atoms, 300 k-points): 38 s on 4 vCPUs (AMD EPYC)."]}}